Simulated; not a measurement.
{"formula": "SrAg10Ga2", "space_group": "Fmmm", "property": "relaxed structure and formation energy", "method": {"name": "r²SCAN", "program": "dft", "known_error": "On alloys and other crystals with few anions or none in our tests, it missed measured formation enthalpies by 0.05 eV per atom and volumes by 1.5% on average. Its competing phases and elements may have used any of our builds. Put on one zero, their energies agreed within 0.13 meV per atom in nine of ten, but about one magnetic run in fifty ended in another state."}, "notes": ["A learned potential took the relaxation's first steps, and DFT finished it. No distortion of lower symmetry was looked for, except any that an order of spins or orbitals brings, so the crystal may be unstable against one.", "The hull is built from a list of measured and predicted phases of these elements, in the same method. Most of those were relaxed by a learned potential and then loosely by DFT, which in a few left the potential's cell as it was.", "In our tests the cohesive energies of 22 transition metals missed by 0.4 eV per atom on average, and a compound carries its elements' errors in proportion.", "The states at the Fermi level are averaged over about 0.1 eV.", "A label such as Ag1 counts that element's sites, in the structure's order.", "The formation energy is relative to fcc Sr (ferromagnetic in r²SCAN, unlike the real metal; the moments lower that metal by about 8 meV per Sr atom), fcc Ag and α-Ga.", "Our list of phases has no other structure of this formula, so none was compared."], "values": {"formation_energy_eV_per_atom": -0.095, "energy_above_hull_meV_per_atom": 44, "cohesive_energy_eV_per_atom": 2.88, "band_gap_eV": 0.0, "states_at_fermi_level_per_eV_per_atom": 0.29, "unenhanced_sommerfeld_coefficient_mJ_per_K2_per_mol_of_atoms": 0.68, "density_g_per_cm3": 8.86, "volume_Å3_per_atom": 18.83, "magnetic_order": "none", "dimensions_of_bonding": 3, "is_polar": false, "nearest_neighbours_Å": {"Ag–Ag": 2.69, "Ga–Ga": 2.69, "Ag–Ga": 2.72, "Sr–Ag": 3.37}, "neighbours": {"Sr": "16 Ag (4 at 3.37, 8 at 3.43 and 4 at 3.59 Å) and 4 Ga at 3.68 Å", "Ag1": "10 Ag (2 at 2.69, 4 at 2.79 and 4 at 2.94 Å) and 2 Sr at 3.59 Å [icosahedron]", "Ag2": "2 Ga at 2.72 Å, 8 Ag at 2.79 to 3.12 Å and 2 Sr at 3.43 Å [distorted icosahedron]", "Ag3": "11 Ag at 2.82 to 3.35 Å, 2 Ga at 2.87 Å and 1 Sr at 3.37 Å", "Ga": "2 Ga at 2.69 Å, 8 Ag (4 at 2.72 and 4 at 2.87 Å) and 2 Sr at 3.68 Å [icosahedron]"}, "lowest_mixture_of_other_formulas": [{"formula": "Ag", "share_of_atoms": 0.769}, {"formula": "SrGa2", "space_group": "P6/mmm", "share_of_atoms": 0.231, "formation_energy_eV_per_atom": -0.602, "structure_is_from": "the Materials Project"}], "energy_above_that_mixture_meV_per_atom": 44}, "structure": {"cell": {"a": 5.372, "b": 13.314, "c": 13.692}, "sites": [["Sr", "4a", 0, 0, 0], ["Ag", "8e", 0.25, 0.25, 0], ["Ag", "16m", 0, 0.1089, 0.3861], ["Ag", "16m", 0, 0.1755, 0.177], ["Ga", "8d", 0.25, 0, 0.25]], "relaxed_in": "r²SCAN", "before_relaxation": {"source": "a calculated one from the Alexandria database", "space_group": "Fmmm", "cell": {"a": 5.43, "b": 13.442, "c": 13.851}, "sites": [["Sr", "4a", 0, 0, 0], ["Ag", "8e", 0.25, 0.25, 0], ["Ag", "16m", 0, 0.1082, 0.3867], ["Ag", "16m", 0, 0.1748, 0.1768], ["Ga", "8d", 0.25, 0, 0.25]]}}, "notes_on_the_results": {"notes": ["No lower state came from starting with parallel spins."]}, "run_times": {"relaxation_and_ground_state": ["The learned potential PET-MAD, first guess at the structure, which DFT may not use (13 atoms): 11 s on 4 vCPUs (AMD EPYC).", "r²SCAN single point, 2 runs (13 atoms): 15 s (160 k-points, light settings) and 16 s (45 k-points, spin-polarised) on 4 vCPUs (AMD EPYC).", "r²SCAN single point, 3 runs (13 atoms): from 9 s (160 k-points, spin-polarised, light settings) to 18 s (360 k-points) on 16 vCPUs, summing to 36 s.", "r²SCAN relaxation, 2 runs (13 atoms): 13 s (160 k-points, 5 steps) and 27 s (360 k-points, 4 steps) on 16 vCPUs.", "r²SCAN single point with band energies (13 atoms, 192 k-points, bands at 160 k-points): 16 s on 16 vCPUs (AMD EPYC).", "Together these used 27 vCPU-minutes."]}}